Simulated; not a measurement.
{"formula": "La3ZnIn2", "space_group": "P-3m1", "property": "orbital make-up of the electronic states", "method": {"name": "r²SCAN, with Löwdin's projections of the states", "program": "our DFT code", "known_error": "In our tests on 61 crystals, our DFT code and VASP agreed within 0.05 eV on a centre and 1 point on a share nine times in ten, but another choice of orbitals often changes a share by 10 to 60% of itself, and typically moves a centre by 0.1 eV, or by 0.3 for an early metal's d and 0.7 for a metal's p."}, "notes": ["Our DFT code projects the states on free atoms' orbitals, made orthogonal by Löwdin's method, and our own script averages over energy, so counts and shares are approximate.", "A shell's centre is the mean energy of the middle 80% of its filled states, over all its element's atoms, and its marks are the means around their 10% and 90% points. Its count includes its share of the bonds, so a formally empty shell has one too.", "In our tests against measurement (in arXiv:1505.05245 and arXiv:2007.11150), r²SCAN put the d states of Zn and Cd 1.6 to 3.2 eV too high.", "Energies are from the Fermi level, and states are counted down to −12 eV, or −17 for La 5d, Zn 3d, In 5s and In 5p. A shell may have gaps between its marks, so its centre is a mean and needn't be a level. Weight in a distant band can pull a mark far out, and the centre too.", "Densities of states are of both spins, and are converged to about 5%, except beside narrow peaks and in dips. Those at the Fermi level are averaged over about 0.1 eV, so beside a steep edge they take in its tail.", "The rest of the states lies in shells that aren't named, such as most elements' outer s, or in no orbital, as between the atoms. Most metals' empty p shells aren't projected on, so their neighbours' counts and shares take in part of that weight.", "The d shell of La is wide enough to take in part of the neighbours' states, so its weight in the filled states and at the Fermi level can be too high.", "The f shell of La is empty in the free atom, so its count is mixed in from other states, and its weight in the filled states and at the Fermi level depends much on the projection.", "These states are calculated without spin–orbit coupling, which would split In 5p."], "caution": "The crystal's structure or ground state is in some doubt; see the notes after the results.", "values": {"filled_shells": {"La 5d": {"electrons_per_atom": 2.3, "centre_eV": -1.6, "lower_mark_eV": -4.9, "upper_mark_eV": -0.2}, "La 4f": {"electrons_per_atom": 0.1, "centre_eV": -0.89, "lower_mark_eV": -3.2, "upper_mark_eV": -0.1}, "Zn 3d": {"electrons_per_atom": 10.0, "centre_eV": -7.11, "lower_mark_eV": -7.2, "upper_mark_eV": -7.1}, "In 5s": {"electrons_per_atom": 1.2, "centre_eV": -5.29, "lower_mark_eV": -6.1, "upper_mark_eV": -3.7}, "In 5p": {"electrons_per_atom": 2.1, "centre_eV": -1.32, "lower_mark_eV": -3.3, "upper_mark_eV": -0.3}}, "states_at_the_fermi_level_per_eV_per_atom": 0.89, "mean_states_per_eV_per_atom_in_ranges_from_the_fermi_level": {"−1.5 to 0 eV": 0.85, "−0.3 to 0 eV": 1.1, "0 to 0.3 eV": 0.66, "0 to 1.5 eV": 1.14}, "shares_at_the_fermi_level_percent": {"La 5d": 70, "In 5p": 14, "La 4f": 6, "In 5s": 2, "the rest": 9}, "states_at_the_fermi_level_per_eV_per_atom_of_its_element": {"La 5d": 1.24, "La 4f": 0.099, "Zn 3d": 0.011, "In 5s": 0.041, "In 5p": 0.37}}, "structure": {"cell": {"a": 5.525, "c": 13.549}, "sites": [["La", "2c", 0, 0, 0.2442], ["La", "2d", "1/3", "2/3", 0.083], ["La", "2d", "1/3", "2/3", 0.5897], ["Zn", "2d", "1/3", "2/3", 0.8352], ["In", "1a", 0, 0, 0], ["In", "1b", 0, 0, 0.5], ["In", "2d", "1/3", "2/3", 0.3313]], "relaxed_in": "r²SCAN", "starting_structure": "a calculated one from the Alexandria database"}, "ground_state": {"method": "r²SCAN", "program": "our DFT code", "energy_above_hull_meV_per_atom": 30, "magnetic_order": "none"}, "notes_on_the_results": {"notes": ["Within 1.5 eV of the Fermi level the density of states, per eV and atom and averaged over about 0.1 eV, is highest (2.07) at +0.95 eV. Within 1.5 eV of the Fermi level it is lowest (0.28) at +0.45 eV.", "The remaining notes are on the crystal's structure and ground state.", "Another structure of this formula, one from Alexandria in space group P4/mmm, lies 14 meV per atom below the crystal."]}, "run_times": {"this_property": ["Our DFT code, r²SCAN single point with density of states (12 atoms, 192 k-points, 980-point k-mesh for the density of states): 29 s on 16 vCPUs (AMD EPYC)."]}}